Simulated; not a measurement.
{"formula": "HfNiCuAl", "space_group": "F-43m", "property": "orbital make-up of the electronic states", "method": {"name": "r²SCAN, with Löwdin's projections of the states", "program": "our DFT code", "known_error": "In our tests on 61 crystals, our DFT code and VASP agreed within 0.05 eV on a centre and 1 point on a share nine times in ten, but another choice of orbitals often changes a share by 10 to 60% of itself, and typically moves a centre by 0.1 eV, or by 0.3 for an early metal's d and 0.7 for a metal's p."}, "notes": ["Our DFT code projects the states on free atoms' orbitals, made orthogonal by Löwdin's method, and our own script averages over energy, so counts and shares are approximate.", "A shell's centre is the mean energy of the middle 80% of its filled states, over all its element's atoms, and its marks are the means around their 10% and 90% points. Its count includes its share of the bonds, so a formally empty shell has one too.", "Energies are from the Fermi level, and states are counted down to −12 eV, or −17 for Hf 5d and Al 3p. A shell may have gaps between its marks, so its centre is a mean and needn't be a level. Weight in a distant band can pull a mark far out, and the centre too.", "Densities of states are of both spins, and are converged to about 5%, except beside narrow peaks and in dips. Those at the Fermi level are averaged over about 0.1 eV, so beside a steep edge they take in its tail.", "The rest of the states lies in shells that aren't named, such as most elements' outer s, or in no orbital, as between the atoms. Most metals' empty p shells aren't projected on, so their neighbours' counts and shares take in part of that weight.", "These states are calculated without spin–orbit coupling, which would split Hf 5d."], "values": {"filled_shells": {"Hf 5d": {"electrons_per_atom": 3.4, "centre_eV": -2.79, "lower_mark_eV": -5.7, "upper_mark_eV": -0.4}, "Ni 3d": {"electrons_per_atom": 8.8, "centre_eV": -2.07, "lower_mark_eV": -3.3, "upper_mark_eV": -0.9}, "Cu 3d": {"electrons_per_atom": 9.7, "centre_eV": -3.72, "lower_mark_eV": -4.5, "upper_mark_eV": -2.4}, "Al 3p": {"electrons_per_atom": 2.7, "centre_eV": -3.3, "lower_mark_eV": -6.2, "upper_mark_eV": -0.6}}, "states_at_the_fermi_level_per_eV_per_atom": 0.38, "mean_states_per_eV_per_atom_in_ranges_from_the_fermi_level": {"−1.5 to 0 eV": 0.66, "−0.3 to 0 eV": 0.59, "0 to 0.3 eV": 0.28, "0 to 1.5 eV": 0.29}, "shares_at_the_fermi_level_percent": {"Hf 5d": 39, "Ni 3d": 27, "Al 3p": 16, "Cu 3d": 9, "the rest": 9}, "states_at_the_fermi_level_per_eV_per_atom_of_its_element": {"Hf 5d": 0.6, "Ni 3d": 0.42, "Cu 3d": 0.14, "Al 3p": 0.25}}, "structure": {"cell": {"a": 6.097}, "sites": [["Hf", "4a", 0, 0, 0], ["Ni", "4c", 0.25, 0.25, 0.25], ["Cu", "4d", 0.75, 0.75, 0.75], ["Al", "4b", 0.5, 0.5, 0.5]], "relaxed_in": "r²SCAN", "starting_structure": "a calculated one from the Alexandria database"}, "ground_state": {"method": "r²SCAN", "program": "our DFT code", "energy_above_hull_meV_per_atom": 12, "magnetic_order": "none"}, "notes_on_the_results": {"notes": ["Within 1.5 eV of the Fermi level the density of states, per eV and atom and averaged over about 0.1 eV, is highest (0.93) at −1.25 eV. It stays above half of that from −1.43 to −0.08 eV. Within 1.5 eV of the Fermi level it is lowest (0.19) at +0.40 eV."]}, "run_times": {"this_property": ["Our DFT code, r²SCAN single point with density of states (4 atoms, 10×10×10 k-mesh, 19×19×19 k-mesh for the density of states): 20 s on 4 vCPUs (AMD EPYC)."]}}